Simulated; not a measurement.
{"formula": "IrF6", "space_group": "Pnma", "property": "a calculation that gave no result", "of": {"calculation": "magnetocrystalline anisotropy", "settings": {"functional": "r2SCAN", "self-consistent": false}}, "method": {"name": "magnetocrystalline anisotropy, for the crystal as relaxed in r²SCAN+rVV10", "program": "dft"}, "notes": ["The remaining notes are on the crystal's structure and ground state.", "Without a U, the gap in r²SCAN+rVV10 of a compound with moments on an open d shell can be several times too narrow.", "With spin–orbit coupling a gap in r²SCAN+rVV10 is usually too narrow, so it needn't be nearer the real one than the gap without.", "The magnetic orders were compared without spin–orbit coupling, which is strong on Ir, and can change which is lowest.", "r²SCAN+rVV10 can choose the wrong magnetic order, or give one to a crystal that really has none."], "caution": "The crystal's structure or ground state is in some doubt; see the notes after the results.", "structure": {"cell": {"a": 9.14, "b": 8.365, "c": 4.84}, "sites": [["Ir", "4c", 0.1268, 0.25, 0.0877], ["F", "4c", 0.0077, 0.25, 0.7799], ["F", "4c", 0.2453, 0.25, 0.3967], ["F", "8d", 0.0115, 0.0941, 0.247], ["F", "8d", 0.2423, 0.0942, 0.9293]], "relaxed_in": "r²SCAN+rVV10", "starting_structure": "a measured one from the Crystallography Open Database"}, "ground_state": {"method": "r²SCAN+rVV10", "program": "dft", "energy_above_hull_meV_per_atom": 0, "magnetic_order": "antiferromagnetic"}, "notes_on_the_results": {"notes": ["The anisotropy is not settled, since second variation couldn't be solved, and self-consistent runs alone aren't made for an order of so low a symmetry. The finest k-mesh has 20 points, with a smearing of 0.05 eV.", "The remaining notes are on the crystal's structure and ground state.", "Its volume ends 7% smaller than in the measured structure from which it began. The calculation leaves out thermal and zero-point expansion.", "The ground state's band edges weren't searched for again with spin–orbit coupling, so its gap with that may be too wide."]}, "run_times": {"this_calculation": ["r²SCAN single point with force-theorem magnetic anisotropy, stopped by an error (56 atoms, 20 k-points, spin-polarised): 1.7 min on 16 vCPUs (AMD EPYC).", "r²SCAN single point (56 atoms, 20 k-points, spin-polarised): 40 s on 16 vCPUs (AMD EPYC).", "pymatgen, Ewald sums of magnetic dipoles: 1 s on 4 vCPUs (AMD EPYC).", "Together these used 38 vCPU-minutes."]}}